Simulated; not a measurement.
{"formula": "NaAcPdO3", "space_group": "Immm", "property": "refractive index and optical absorption", "method": {"name": "r²SCAN by independent particles, moved to HSE06's gap, without excitons, local fields, phonons or spin–orbit coupling", "program": "dft", "known_error": "In our tests on 54 crystals with direct gaps over 1.2 eV, it missed the refractive index measured below the gap by 3% on average, while Abbe numbers were about a quarter too high, and absorption near the edge was often only half the measured."}, "notes": ["The onsets share the error of HSE06's gap. We have no test on such crystals, and in our tests on nine compounds of Pd, Pt or Ir without moments, none an oxide, fluoride or chloride, HSE06 missed the measured gap by 0.3 eV on average, either way."], "caution": "Some of these results are doubtful; see the notes after them.", "structure": {"cell": {"a": 4.068, "b": 6.54, "c": 12.645}, "sites": [["Na", "4i", 0, 0, 0.3819], ["Pd", "4g", 0, 0.2561, 0], ["Ac", "4j", 0.5, 0, 0.1702], ["O", "4h", 0, 0.273, 0.5], ["O", "8l", 0, 0.2547, 0.1621]], "relaxed_in": "r²SCAN", "starting_structure": "a calculated one from the Alexandria database"}, "values": {"refractive_index_at_long_wavelengths": 2.28, "electronic_permittivity": 5.18, "refractive_index_at_589_nm": 2.43, "refractive_index_at_589_nm_by_polarisation": {"along a": 2.63, "along b": 2.2, "along c": 2.43}, "birefringence_at_long_wavelengths": 0.289, "birefringence_at_589_nm": 0.424, "abbe_number": null, "onset_of_direct_absorption_at_1_per_μm_eV": 2.73, "onset_above_band_gap_eV": 0.98, "onset_of_direct_absorption_at_10_per_μm_eV": 3.08, "direct_absorption_at_589_nm_per_μm": 0, "efficiency_of_an_ideal_solar_cell_0.5_μm_thick_by_direct_absorption_percent": 6.1}, "ground_state": {"method": "r²SCAN", "program": "dft", "energy_above_hull_meV_per_atom": 34, "magnetic_order": "none"}, "notes_on_the_results": {"notes": ["Every transition is moved up by 1.35 eV, which makes the least direct gap 2.25 eV, as in HSE06. The band gap in HSE06 is 1.75 eV, and without phonons nothing is absorbed between the two.", "The transition across r²SCAN's least direct gap, at Γ, is forbidden or nearly so: its Kane energy 2|p|²/m is under 0.01 eV. The first transition at that point whose mean Kane energy is 1 eV or more lies 2.03 eV higher.", "Direct absorption that is under 1 per μm, but can still matter in a thick piece, begins at the least direct gap of 2.25 eV.", "Some polarisation reaches 1 per μm at 2.59 eV, and at 2.80 eV all of them do, a spread of 0.21 eV. By axis, it is first reached at 2.73 eV along a, 2.80 eV along b and 2.59 eV along c. In between, the strongest absorption falls back to 1.4 per μm, at 2.72 eV.", "Up to 9 eV, the mean ε₂, smoothed by 0.1 eV, has peaks of 4.5 at 4.6 eV and 5.8 at 6.1 eV.", "The mean index rises by 0.1844 from 656 to 486 nm, for an Abbe number of 7.7, which doesn't count, since the crystal absorbs at or near those wavelengths.", "Sunlight (AM1.5G) offers 21.0 mA/cm² above the band gap of 1.75 eV, of which a film 500 nm thick on a mirror, with no reflection at its front, absorbs 4.7 by direct transitions. With only the radiative loss of a perfect absorber with that gap, a film's efficiency would be 6.1%. With so indirect a gap a real film also absorbs with a phonon's help, as silicon does, and could be far more efficient. That is as uncertain as the absorption near the edge.", "The shift exceeds the gap that it corrects, so the strength of the absorption near the edge is uncertain.", "The remaining notes are on the crystal's structure and ground state.", "The crystal's relaxation moved far from the starting structure.", "The crystal's relaxation began in space group C2/m with 12 atoms in the primitive cell, and ended within 0.03 Å of the higher symmetry of space group Immm.", "In r²SCAN, a gap as narrow as this crystal's is often half the real one, or less."]}, "run_times": {"this_property": ["HSE06 single point with band energies (12 atoms, 135 k-points, bands at 6 k-points): 21 s on 32 vCPUs (AMD EPYC).", "r²SCAN single point with independent-particle optics, 2 runs (12 atoms, 192 k-points): 60 s (1 k-point for the optics, 50 empty bands) and 25 min (71 empty bands, k·p interpolation between the k-points) on 4 vCPUs (Intel Xeon).", "Together these used 1.9 vCPU-hours."]}}